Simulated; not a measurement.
{"formula": "Ra3Mn2RuO9", "space_group": "R3m", "property": "band gap", "method": {"name": "HSE06, without phonons or spin–orbit coupling", "program": "dft", "known_error": "In our tests on 44 magnetic insulators of 3d metals, HSE06 missed the measured gap, mostly an edge of absorption, by 0.7 eV on average, and was usually too wide."}, "notes": ["Whether the gap is direct is judged in the zone of the magnetic cell, which is twice as large as the crystal's primitive cell and folds its bands.", "Spin–orbit coupling, which is left out, may change this gap.", "An atomic sphere holds only a third to three quarters of a 4d or 5d ion's spin.", "The remaining notes are on the crystal's structure and ground state.", "Nearly all the compounds of Ra from which the hull is built are copies of like elements' compounds, so a missing competing phase is likelier than usual.", "The magnetic orders were compared without spin–orbit coupling, which is strong on Ru, and can change which is lowest.", "r²SCAN+U can choose the wrong magnetic order, or give one to a crystal that really has none."], "caution": "Some of these results are doubtful; see the notes after them.", "structure": {"cell": {"a": 5.834, "c": 21.452}, "sites": [["Ra", "3a", 0, 0, 0], ["Ra", "3a", 0, 0, 0.2175], ["Ra", "3a", 0, 0, 0.4363], ["Mn", "3a", 0, 0, 0.72], ["Mn", "3a", 0, 0, 0.8365], ["Ru", "3a", 0, 0, 0.6005], ["O", "9b", 0.143, 0.857, 0.7774], ["O", "9b", 0.1709, 0.8291, 0.5506], ["O", "9b", 0.1869, 0.8131, 0.3294]], "relaxed_in": "r²SCAN+U (U = 1.7 eV on Mn)", "starting_structure": "a guess, made by putting other elements into another crystal's structure, with its cell estimated from like compounds, by learned potentials and a fit to DFT's volumes"}, "values": {"band_gap_eV": 1.8, "gap_type": "indirect", "least_direct_gap_eV": 1.85, "band_gap_with_spin_orbit_eV": null, "sizes_of_the_largest_moments_within_atomic_spheres_μB": {"Mn": 2.62, "Ru": 1.14, "O": 0.1}}, "ground_state": {"method": "r²SCAN+U", "program": "dft", "energy_above_hull_meV_per_atom": 26, "band_gap_eV": 0.46, "band_gap_with_spin_orbit_eV": 0.45, "magnetic_order": "antiferromagnetic", "kind_of_order_is_decided_in_this_method": false}, "notes_on_the_results": {"notes": ["HSE06 can hold up moments and open a false gap in a compound of a 4d or 5d metal that is really a metal, as many ruthenates and molybdates are.", "HSE06 with spin–orbit coupling isn't set up here for magnets. The change that the coupling makes in r²SCAN+U would leave a gap of 1.79 eV, but what it does to this partly filled shell there needn't hold in HSE06.", "The remaining notes are on the crystal's structure and ground state.", "The magnetic order is in doubt, since the runs that ranked the orders may have filled the orbitals differently.", "In its magnetic order, a distortion strains the crystal by up to 0.7% and shifts atoms by up to 0.03 Å, which is averaged out in the structure that is given."]}, "run_times": {"this_property": ["HSE06 single point with band energies (30 atoms, 12 k-points, bands at 3 k-points, spin-polarised): 48 s on 32 vCPUs (Intel Xeon)."]}}